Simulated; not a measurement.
{"formula": "Sc3ZrO6", "space_group": "P2_1/m", "property": "band gap", "method": {"name": "HSE06, without phonons or spin–orbit coupling", "program": "dft", "known_error": "In our tests HSE06 closed several narrow gaps, of up to 0.3 eV, and an optical one of 0.75 eV. A zero can also be false where the real crystal has a lower symmetry."}, "notes": ["The calculation keeps the crystal's symmetry, so it could miss a gap that needs orbitals or charges to order, or atoms to pair."], "structure": {"cell": {"a": 8.507, "b": 3.117, "c": 8.731, "beta": 107.01}, "sites": [["Sc", "2e", 0.0669, 0.25, 0.169], ["Sc", "2e", 0.3308, 0.25, 0.9165], ["Sc", "2e", 0.8217, 0.25, 0.4909], ["Zr", "2e", 0.451, 0.25, 0.3085], ["O", "2e", 0.0319, 0.25, 0.3929], ["O", "2e", 0.097, 0.25, 0.9338], ["O", "2e", 0.3848, 0.25, 0.5347], ["O", "2e", 0.5789, 0.25, 0.9077], ["O", "2e", 0.6867, 0.25, 0.2468], ["O", "2e", 0.762, 0.25, 0.7239]], "relaxed_in": "r²SCAN", "starting_structure": "a calculated one from the Alexandria database"}, "values": {"band_gap_eV": 0.0}, "ground_state": {"method": "r²SCAN", "program": "dft", "energy_above_hull_meV_per_atom": 70, "band_gap_eV": 0.0, "magnetic_order": "none"}, "run_times": {"this_property": ["HSE06 single point with band energies (20 atoms, 72 k-points, bands at 5 k-points): 3.3 min on 16 vCPUs (Intel Xeon)."]}}